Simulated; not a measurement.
{"formula": "C19H15BBrNO2", "space_group": "P-1", "property": "band gap", "method": {"name": "HSE06, without phonons or spin–orbit coupling, but for the values that name the coupling", "program": "dft", "known_error": ""}, "notes": ["Coordinates of k are in the reciprocal axes of the conventional cell."], "values": {"band_gap_eV": 2.73, "gap_type": "direct", "valence_top_at": "zone-boundary point k = (0.5, −0.5, 0)", "conduction_bottom_at": "zone-boundary point k = (0.5, −0.5, 0)", "least_direct_gap_eV": 2.73, "band_gap_with_spin_orbit_eV": 2.73}, "structure": {"cell": {"a": 7.051, "b": 10.887, "c": 11.513, "alpha": 108.62, "beta": 104.13, "gamma": 96.96}, "sites": [["C", "2i", 0.0017, 0.0159, 0.3394], ["C", "2i", 0.031, 0.1538, 0.1764], ["C", "2i", 0.0454, 0.3492, 0.7864], ["C", "2i", 0.0653, 0.4848, 0.8011], ["C", "2i", 0.1099, 0.8273, 0.7571], ["C", "2i", 0.1219, 0.8968, 0.676], ["C", "2i", 0.1349, 0.3125, 0.886], ["C", "2i", 0.141, -0.0009, 0.2718], ["C", "2i", 0.1745, 0.5815, 0.916], ["C", "2i", 0.1588, 0.0668, 0.1888], ["C", "2i", 0.2488, 0.4101, 0.0064], ["C", "2i", 0.2688, 0.5475, 0.0217], ["C", "2i", 0.3157, 0.3492, 0.5437], ["C", "2i", 0.3389, 0.4872, 0.5687], ["C", "2i", 0.381, 0.6426, 0.1406], ["C", "2i", 0.4087, 0.3052, 0.6368], ["C", "2i", 0.446, 0.4633, 0.2162], ["C", "2i", 0.4717, 0.6032, 0.2404], ["C", "2i", 0.4565, 0.5786, 0.6845], ["H", "2i", 0.0064, 0.4887, 0.2795], ["H", "2i", 0.0416, 0.7259, 0.3057], ["H", "2i", -0.0116, 0.9608, 0.4014], ["H", "2i", 0.0403, 0.2076, 0.1125], ["H", "2i", 0.1218, 0.2091, 0.8755], ["H", "2i", 0.2089, 0.7605, 0.7683], ["H", "2i", 0.1932, 0.6862, 0.9306], ["H", "2i", 0.2371, 0.9303, 0.2827], ["H", "2i", 0.2253, 0.2791, 0.4501], ["H", "2i", 0.2653, 0.5209, 0.4938], ["H", "2i", 0.3461, 0.2143, 0.0742], ["H", "2i", 0.3979, 0.7473, 0.1542], ["H", "2i", 0.3909, 0.1996, 0.6194], ["H", "2i", 0.4711, 0.9112, 0.0432], ["H", "2i", 0.4783, 0.684, 0.7023], ["B", "2i", 0.3112, 0.0388, 0.1089], ["O", "2i", 0.3769, 0.924, 0.0945], ["O", "2i", 0.3767, 0.1224, 0.0533], ["N", "2i", 0.3361, 0.3712, 0.1023], ["Br", "2i", 0.3087, 0.8683, 0.5802]], "relaxed_in": "r²SCAN+rVV10", "starting_structure": "a measured one from the Crystallography Open Database"}, "ground_state": {"method": "r²SCAN+rVV10", "program": "dft", "energy_above_hull_meV_per_atom": 212, "band_gap_eV": 2.14, "magnetic_order": "none"}, "notes_on_the_results": {"notes": ["The conduction bands are as low at the zone-boundary point k = (0.5, 0, 0), to within 0.01 eV.", "Spin–orbit coupling doesn't change the gap in r²SCAN on this structure, and so is taken not to change HSE06's.", "The remaining notes are on the crystal's structure and ground state.", "Its volume ends 7% smaller than in the measured structure from which it began. The calculation leaves out thermal and zero-point expansion."]}, "run_times": {"this_property": ["HSE06 single point with band energies (78 atoms, 12 k-points, bands at 6 k-points): 58 s on 32 vCPUs (Intel Xeon).", "r²SCAN single point, 2 runs (78 atoms): 15 s (12 k-points) and 39 s (60 k-points) on 16 vCPUs (Intel Xeon).", "r²SCAN single point with band energies, 2 runs (78 atoms, 12 k-points): 28 s (bands at 29 k-points) and 33 s (bands at 67 k-points) on 16 vCPUs (Intel Xeon).", "r²SCAN+SOC single point with band energies (78 atoms, 12 k-points, with a search for the band edges over many further k-points): 44 s on 16 vCPUs (Intel Xeon).", "Together these used 73 vCPU-minutes.", "Of these, the runs added for a study of the band edges with spin–orbit coupling (methods run: r²SCAN, r²SCAN+SOC) used 42 vCPU-minutes.", "A calculation may also rest on runs that weren't added for it."]}}